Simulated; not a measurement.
{"film": "amorphous InGaZnO₄ of low density (5.24 g/cm³)", "defect": "an oxygen vacancy", "series": "Oxygen vacancies in amorphous InGaZnO₄ of low density (5.24 g/cm³), from site to site", "method": "Plane-wave PAW DFT in our DFT code, at the one k-point (¼, ¼, ¼) and at the film's own fixed lattice. r²SCAN found the structures, with the middle of a smooth cutoff at 330 eV in the searches and then at 540 eV. HSE06, DD-PBE0 and HISS are single points at those structures, at 510 eV. DD-PBE0 has 1/ε∞ = 0.307 of exact exchange, by the film's calculated ε∞, and HISS is a double range-separated hybrid. An even number of electrons was relaxed without spin, and then tested for a lower magnetic state in r²SCAN, but in the hybrids only at saddles with a narrow gap. \"HSE06, relaxed\" is no single point, but has each structure converged again in HSE06. At each charge DFT relaxed starting structures about the site, and for a full shell that stayed there a learned potential proposed more. The lowest form at the site was taken, which needn't be the lowest in the cell. Where hops were searched, it then settled, step by step, into any lower minimum that it reaches with its electrons kept, either over less than 0.2 eV or, if that minimum is no hop away, by a way no higher than its lowest hop. Values are for the settled form unless they say otherwise. A vacancy lies at that O site of the perfect film which is left over when all O are matched to those by the least movement, so it can move while trapped electrons stay on some of the same metals. An ionised one often settles at another site, and its main level then includes that move. Annealing, which wasn't done, would let an ionised one find lower sites and the glass close up further about it, and so raise its levels. A formation energy has the Fermi level at the conduction edge, counts O from ½O₂ and H from ½H₂ at rest, and has Kumagai and Oba's correction for a charge's images. A level (q/q′) is the Fermi level at which those charges tie. Levels are counted from the same method's conduction edge in the perfect cell, with its atoms at rest, so a negative one is in the gap and a positive one in the band. That edge is at Γ, from a 2×2×2 mesh. Electrons that spread over more than a quarter of the atoms are the band's, and give no value. Atoms' shares and charges, lengths and harmonic wavenumbers are r²SCAN's. A free energy adds the ideal gas and three modes for each atom that comes or goes, and no other change in the film's vibrations or edges. To see whether the glass itself had relaxed, each full shell's form was undone, with any missing O put back in the best of up to 25 holes. A form one hop away wasn't, and may include such a gain. It's the end of one of the lowest few hops, and others may end lower. In, Ga and Zn count as bonded to O within 2.65, 2.35 and 2.5 Å, and to H within 2.45, 2.2 and 2.25. A bond to O is broken or made if it passes that by 0.15 Å on both sides. Coordinates are in Å from the O, the vacant site, the H or the middle of two H.", "film's_making": "The film is modelled by 8 cubic, periodic and stoichiometric cells of 168 atoms, with no surface and no hydrogen of their own. A learned potential cooled each from a melt, at 10 K/ps from 1,900 to 700 K, in a swollen box that it then released, which left it less dense, with wider voids. r²SCAN relaxed the cells to zero pressure, though a cube keeps a shear stress of about 1 GPa, and aged them: it put a vacancy (neutral, and +2) or a proton at each O, or a hydride beside each metal atom, relaxed, undid that and relaxed again, and kept any form that was over 0.04 eV lower with no O–O or metal–metal bond. A wider search can still find lower ones. A sputtered or ALD film isn't made so, and its structure may differ.", "known_errors": "At 34 sites r²SCAN's search was repeated with twice the effort and another seed. Of their 60 forms, 49 kept their energy within 0.05 eV. Seven came out lower, by up to 0.4 eV (about 30% of r²SCAN's gap), and four higher, by up to 0.75. Forms in five compositions were relaxed again in cells eight times as large, in r²SCAN at the lower cutoff and with no new search. Some bare vacancies then gave their electrons to the band, and fell by 0.4 to 1.5 eV (30% of r²SCAN's gap or more), so the small cell can hold forms that a film wouldn't. They were all three neutral ones whose filled level lay within 0.3 eV of the conduction edge, three of 13 from there to 0.7, and seven of nine at +1 within 0.6, but none of 13 deeper forms. With electrons kept at the defect, 39 levels moved by 0.05 eV (root mean square; 4% of that gap), and 81 formation energies by 0.06, but 20 others, in which more than five atoms move over 0.5 Å, by 0.18 (15%). At the same structures, 16 r²SCAN levels differed in VASP by 0.04 eV, and 40 formation energies by 0.07 (root mean squares; 3 and 5% of the gap). From each method's conduction edge, 29 levels lay on average 0.57 eV higher in r²SCAN than in the RPA with G₀W₀'s edge, and 0.40 higher in HSE06 (19 and 14% of G₀W₀'s gap). DD-PBE0's and HISS's differed from the RPA's by 2 and 5% of it (root mean squares), though their gaps are 17% wider. Where the ionised vacancy barely stays at its site, how far it settles depends on the search. ", "lab_check": "We found no measured thermodynamic level or formation energy of this defect in an amorphous film, so those and their trends with composition are unchecked. In crystalline ZnO, each method makes the vacancy deep, with no stable +1 charge, as is observed. Its filled level's depth there was 32% (1.0 eV) less than its absorption peak's energy in HSE06, which misses our bar of 0.8 eV, and 9 to 11% less in DD-PBE0 and HISS. With no bar set, 53 neutral vacancies' filled levels in amorphous InGaZnO₄ were compared with the mean optical depths of states in two sorts of transistor, which were put down to vacancies only by comparison with DFT. On average HSE06's were 17 and 31% too shallow, DD-PBE0's 36 and 13% too deep, and HISS's within 15%. HSE06's gap of amorphous InGaZnO₄ is 21% under measured ones, and DD-PBE0's and HISS's are 8 to 9% over.", "cell": {"atoms": "In24 Ga24 Zn24 O96", "side_Å": 13.34, "film's_density_g/cm³": 5.24}, "site": "cell 8, site 117 (InZn2), an O that was chosen at random, apart from its cell's others", "that_O_in_the_perfect_film": {"its_metals_(and_how_many_O_each_has)": "Zn at 1.86 Å (3 O), Zn at 1.89 Å (4 O), In at 2.05 Å (5 O)", "Bader_charge_e": -1.25, "electron's_potential_energy_over_the_mean_at_O_eV": 0.27, "atoms_within_3.5_Å_xyz": "O 0.00 0.00 0.00; Zn -1.29 -0.92 0.96; Zn -0.50 1.81 -0.19; In 1.43 -1.17 -0.88; O 2.59 0.68 -1.59; O 0.83 -3.08 -0.06; O 0.87 2.80 -1.27; O -2.01 -2.57 0.17; O -2.78 1.66 -0.52; O 3.11 -1.02 0.41; O -2.55 -0.74 -2.06; O -2.55 -0.25 2.18"}, "cell's_gap_eV": {"r²SCAN": 1.46, "HSE06": 2.59, "DD-PBE0": 3.84, "HISS": 3.47, "HSE06, relaxed": 2.65}, "calculated_static_permittivity_in_the_correction": 10.0, "charges": [{"charge": "+2", "starting_structures": "27, of which 5 went to another place or bonding", "has_settled_at_another_O_site": {"its_metals_(and_how_many_O_each_has)": "Ga at 1.85 Å (4 O), Ga at 1.89 Å (4 O), In at 2.30 Å (5 O)", "Bader_charge_e": -1.31, "electron's_potential_energy_over_the_mean_at_O_eV": 0.08}, "from_the_chosen_site_Å": 3.11, "film's_change": {"furthest_move": "O by 2.99 Å", "move_over_0.5_Å": "6 O, 2 Ga and 1 Zn", "bonds_broken": "1 In–O, 2 Ga–O and 2 Zn–O", "bonds_made": "1 In–O, 2 Ga–O and 3 Zn–O"}, "atoms_within_3.5_Å_xyz": "O 1.40 1.06 -0.70; Ga 1.56 0.17 1.07; O 0.62 -1.41 1.17; Ga -0.23 1.13 -1.62; O -1.34 1.72 -0.17; In -1.25 -2.21 0.68; O 1.08 1.34 2.38; In -0.14 2.64 1.36; O -0.17 -0.12 -2.97; O -2.51 -0.80 1.43; O -1.04 -2.48 -1.42; O 3.28 -0.26 0.88; Zn -3.08 0.96 1.24", "formation_energy_eV": {"r²SCAN": 2.72, "HSE06": 3.02, "DD-PBE0": 4.12, "HISS": 4.01, "HSE06, relaxed": 3.13}, "of_which_the_images'_correction_in_r²SCAN_eV": 0.52, "formation_energy_at_the_chosen_site,_before_it_settles_eV": {"r²SCAN": 3.26, "HSE06": 3.74, "DD-PBE0": 4.92, "HISS": 4.98, "HSE06, relaxed": 3.83}}, {"charge": "+1", "starting_structures": "5, of which 2 gave electrons to the conduction band", "trapped_electrons": {"of_the_highest_filled_level": "In with 5 O has 28% (and gains 0.44 e), Zn with 3 O has 9% (and gains 0.08 e), Zn with 3 O has 6% (and gains 0.09 e)", "closest_of_those_metals": "In–Zn at 3.11 Å, against 3.30 in the perfect film"}, "film's_change": {"furthest_move": "Zn by 0.82 Å", "move_over_0.5_Å": "1 Zn and 3 O", "bonds_made": "1 In–O and 1 Zn–O"}, "trapped_electrons'_Kohn–Sham_level_eV": {"r²SCAN": -0.63, "HSE06": -1.1, "DD-PBE0": -2.13, "HISS": -1.52, "HSE06, relaxed": -1.2}, "formation_energy_eV": {"r²SCAN": 4.28, "HSE06": 4.39, "DD-PBE0": 5.02, "HISS": 5.18, "HSE06, relaxed": 4.44}, "of_which_the_images'_correction_in_r²SCAN_eV": 0.13}, {"charge": "0", "starting_structures": "25, of which 1 gave electrons to the conduction band", "trapped_electrons": {"of_the_highest_filled_level": "In with 3 O has 18% (and gains 0.74 e), Zn with 3 O has 13% (and gains 0.38 e)", "closest_of_those_metals": "In–Zn at 2.60 Å, against 3.30 in the perfect film"}, "film's_change": {"furthest_move": "Zn by 0.82 Å", "move_over_0.5_Å": "1 Zn and 5 O", "bonds_broken": "2 In–O and 2 Zn–O", "bonds_made": "3 In–O, 1 Ga–O and 2 Zn–O"}, "atoms_within_3.5_Å_xyz": "Zn -1.31 -0.84 0.13; In 1.12 -1.21 -0.71; Zn -0.72 1.96 -0.38; O -2.42 -0.31 1.61; O -2.38 -0.66 -1.79; O 0.70 2.76 -1.34; O 3.07 -0.99 0.07; O 0.81 -3.22 0.01; O -2.75 1.81 -0.64; O -2.13 -2.63 -0.07; O 2.82 1.21 -1.58", "trapped_electrons'_Kohn–Sham_level_eV": {"r²SCAN": -1.22, "HSE06": -1.95, "DD-PBE0": -3.06, "HISS": -2.51, "HSE06, relaxed": -1.97}, "formation_energy_eV": {"r²SCAN": 3.26, "HSE06": 3.21, "DD-PBE0": 3.3, "HISS": 3.62, "HSE06, relaxed": 3.22}, "a_lower_form_one_hop_away": {"hop": "the vacancy moves", "barrier_in_r²SCAN_eV": 0.34, "formation_energy_eV": {"r²SCAN": 2.73, "HSE06": 2.59, "DD-PBE0": 2.7, "HISS": 2.96, "HSE06, relaxed": 2.59}}}], "level_(+2/0)_from_the_conduction_edge_eV": {"r²SCAN": 0.27, "HSE06": 0.1, "DD-PBE0": -0.41, "HISS": -0.2, "HSE06, relaxed": 0.04}, "that_level_with_the_lower_forms_one_hop_away_eV": {"r²SCAN": 0.0, "HSE06": -0.21, "DD-PBE0": -0.71, "HISS": -0.53, "HSE06, relaxed": -0.27}, "stable_charge_at_the_conduction_edge,_before_any_hop": {"r²SCAN": "+2", "HSE06": "+2", "DD-PBE0": "0", "HISS": "0", "HSE06, relaxed": "+2"}, "those_methods_agree_on_it": false, "levels_with_every_charge_at_the_chosen_site_eV": {"(+2/0)": {"r²SCAN": 0.0, "HSE06": -0.26, "DD-PBE0": -0.81, "HISS": -0.68, "HSE06, relaxed": -0.3}, "(+2/+1)": {"r²SCAN": 1.02, "HSE06": 0.66, "DD-PBE0": 0.1, "HISS": 0.2, "HSE06, relaxed": 0.61}, "(+1/0)": {"r²SCAN": -1.02, "HSE06": -1.19, "DD-PBE0": -1.72, "HISS": -1.56, "HSE06, relaxed": -1.22}}, "correlation_energy_U_there,_the_second_electron's_level_less_the_first's_eV": {"r²SCAN": -2.04, "HSE06": -1.84, "DD-PBE0": -1.82, "HISS": -1.76, "HSE06, relaxed": -1.83}, "notes": ["In HSE06 and relaxed HSE06, the other charge is the stable one after that hop."], "note_on_the_runs": "A run of rough relaxations has up to four, with the time of all and the steps of the longest.", "run_times": ["rough r²SCAN relaxations of a search, in our DFT code, 52 runs (167 to 168 atoms): 48 to 828 s each on 8 vCPUs (AMD EPYC, Intel Xeon).", "relaxations with a learned potential, and not DFT, 2 runs (167 atoms): 3 to 5 s each on one shared H100.", "r²SCAN relaxation and single point, in our DFT code, 7 runs (167 to 168 atoms): 194 to 686 s each on 8 vCPUs (AMD EPYC, Intel Xeon).", "single points in HSE06, DD-PBE0, HISS, with the search for lower states, in our DFT code, 4 runs (167 to 168 atoms): 39 to 49 s each on one H200.", "HSE06 relaxation and single point, in our DFT code, 4 runs (167 to 168 atoms): 20 to 25 s each on one H200.", "rough r²SCAN relaxations of a search, in our DFT code, 3 runs (167 atoms): 323 to 500 s each on 4 vCPUs (AMD EPYC, Intel Xeon).", "single points in HSE06, DD-PBE0, HISS, with the search for lower states, in our DFT code (167 atoms): 126 s on one H100.", "HSE06 relaxation and single point, in our DFT code (167 atoms): 58 s on one H100.", "the molecule O₂ in each method, in our DFT code (2 atoms): 46 s on one H200.", "r²SCAN force constants by finite differences, in our DFT code (168 atoms): 302 s on 8 vCPUs (AMD EPYC).", "single points in r²SCAN, HSE06, DD-PBE0, HISS, with the search for lower states, in our DFT code (168 atoms): 135 s on one H200.", "single points in HSE06, with the search for lower states, in our DFT code (168 atoms): 37 s on one H200."]}